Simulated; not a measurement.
{"series": "dissociative adsorption, as the site's atoms change (reaction: AsH₃(g) → AsH₂* + H*; crystal: Ge; face: (001)-2×1; cover of the other sites: none; site: neighbouring atoms of two dimers in one row)", "what_changes": "the site's atoms", "about": "These values are gathered from the members' own records, and the series may have further members that aren't given here. A pair of members is compared in the methods that have both. The methods disagree on it if two put it in opposite orders, each by more than any stated margin, and it's otherwise too close to tell if one is within that margin. Signs are counted likewise. A percentage is null where the mean size is within the margin. Agreement between methods doesn't show that they're right.", "quantities": [{"quantity": "the barrier from the lowest earlier minimum on the surface to the saddle, in eV", "methods_and_checks": ["Plane-wave PAW DFT on slabs in the DFT code, with no zero-point terms. A learned potential proposed the structures, r²SCAN+rVV10 converged them, and any other method is a single point on those. This sort of step missed our check against measurements. Against 3 measured activation energies of hydrides' and HCl's sticking on Si(001) and Ge(001), with zero-point terms added and the lowest of our mechanisms for each, r²SCAN+rVV10 was off by 0.33 eV on average (98% of their mean size), and too low in each. On the same structures the error was 0.26 eV (77%) in HSE06-D3(BJ), 0.21 eV (62%) in rev-vdW-DF2, 0.19 eV (57%) in RPBE. An apparent activation energy of sticking is only a rough measure of the saddle's energy from the gas. RPBE has no dispersion term, so can put a state that dispersion binds, as it does a large adsorbed molecule, far too high. The methods' agreement is therefore also counted without it."], "members": [{"member": "at neighbouring atoms of two dimers in one row (bare Ge and bare Ge)", "r²SCAN+rVV10": 0.42, "HSE06-D3(BJ)": 0.52, "rev-vdW-DF2": 0.45, "RPBE": 0.47}, {"member": "at neighbouring atoms of two dimers in one row (bare Ge and bare Sn)", "note": "Its own record lists a doubt. Its reaction energy is for the product in which AsH₂ goes to the Sn atom and H to the Ge atom, and its other values are for a path on which AsH₂ goes to the Ge atom and H to the Sn atom.", "r²SCAN+rVV10": 0.64, "HSE06-D3(BJ)": 0.76, "rev-vdW-DF2": 0.65, "RPBE": 0.67}], "agreement": {"margin": 0.03, "all methods but RPBE": {"on_each_member's_sign": {"agree": 2, "disagree": 0}, "on_each_pair's_order": {"agree": 1, "disagree": 0}}, "all methods": {"on_each_member's_sign": {"agree": 2, "disagree": 0}, "on_each_pair's_order": {"agree": 1, "disagree": 0}}, "HSE06-D3(BJ) against r²SCAN+rVV10": {"on_each_member's_sign": {"agree": 2, "disagree": 0}, "on_each_pair's_order": {"agree": 1, "disagree": 0}, "mean_difference": 0.11, "mean_absolute_difference_as_percent_of_the_mean_size": 20.8, "mean_absolute_difference_in_changes_between_members_as_percent_of_their_mean_size": 9.1}, "rev-vdW-DF2 against r²SCAN+rVV10": {"on_each_member's_sign": {"agree": 2, "disagree": 0}, "on_each_pair's_order": {"agree": 1, "disagree": 0}, "mean_difference": 0.02, "mean_absolute_difference_as_percent_of_the_mean_size": 3.8, "mean_absolute_difference_in_changes_between_members_as_percent_of_their_mean_size": 9.1}, "RPBE against r²SCAN+rVV10": {"on_each_member's_sign": {"agree": 2, "disagree": 0}, "on_each_pair's_order": {"agree": 1, "disagree": 0}, "mean_difference": 0.04, "mean_absolute_difference_as_percent_of_the_mean_size": 7.5, "mean_absolute_difference_in_changes_between_members_as_percent_of_their_mean_size": 9.1}}}, {"quantity": "the largest rise on the whole way from the reactants to the products, any desorption included, in eV", "methods_and_checks": ["Plane-wave PAW DFT on slabs in the DFT code, with no zero-point terms. A learned potential proposed the structures, r²SCAN+rVV10 converged them, and any other method is a single point on those. This sort of step missed our check against measurements. Against 3 measured activation energies of hydrides' and HCl's sticking on Si(001) and Ge(001), with zero-point terms added and the lowest of our mechanisms for each, r²SCAN+rVV10 was off by 0.33 eV on average (98% of their mean size), and too low in each. On the same structures the error was 0.26 eV (77%) in HSE06-D3(BJ), 0.21 eV (62%) in rev-vdW-DF2, 0.19 eV (57%) in RPBE. An apparent activation energy of sticking is only a rough measure of the saddle's energy from the gas. RPBE has no dispersion term, so can put a state that dispersion binds, as it does a large adsorbed molecule, far too high. The methods' agreement is therefore also counted without it."], "members": [{"member": "at neighbouring atoms of two dimers in one row (bare Ge and bare Ge)", "r²SCAN+rVV10": 0.42, "HSE06-D3(BJ)": 0.52, "rev-vdW-DF2": 0.45, "RPBE": 0.47}, {"member": "at neighbouring atoms of two dimers in one row (bare Ge and bare Sn)", "note": "Its own record lists a doubt. Its reaction energy is for the product in which AsH₂ goes to the Sn atom and H to the Ge atom, and its other values are for a path on which AsH₂ goes to the Ge atom and H to the Sn atom.", "r²SCAN+rVV10": 0.64, "HSE06-D3(BJ)": 0.76, "rev-vdW-DF2": 0.65, "RPBE": 0.67}], "agreement": {"margin": 0.03, "all methods but RPBE": {"on_each_member's_sign": {"agree": 2, "disagree": 0}, "on_each_pair's_order": {"agree": 1, "disagree": 0}}, "all methods": {"on_each_member's_sign": {"agree": 2, "disagree": 0}, "on_each_pair's_order": {"agree": 1, "disagree": 0}}, "HSE06-D3(BJ) against r²SCAN+rVV10": {"on_each_member's_sign": {"agree": 2, "disagree": 0}, "on_each_pair's_order": {"agree": 1, "disagree": 0}, "mean_difference": 0.11, "mean_absolute_difference_as_percent_of_the_mean_size": 20.8, "mean_absolute_difference_in_changes_between_members_as_percent_of_their_mean_size": 9.1}, "rev-vdW-DF2 against r²SCAN+rVV10": {"on_each_member's_sign": {"agree": 2, "disagree": 0}, "on_each_pair's_order": {"agree": 1, "disagree": 0}, "mean_difference": 0.02, "mean_absolute_difference_as_percent_of_the_mean_size": 3.8, "mean_absolute_difference_in_changes_between_members_as_percent_of_their_mean_size": 9.1}, "RPBE against r²SCAN+rVV10": {"on_each_member's_sign": {"agree": 2, "disagree": 0}, "on_each_pair's_order": {"agree": 1, "disagree": 0}, "mean_difference": 0.04, "mean_absolute_difference_as_percent_of_the_mean_size": 7.5, "mean_absolute_difference_in_changes_between_members_as_percent_of_their_mean_size": 9.1}}}, {"quantity": "the saddle's energy from the gas, in eV", "methods_and_checks": ["Plane-wave PAW DFT on slabs in the DFT code, with no zero-point terms. A learned potential proposed the structures, r²SCAN+rVV10 converged them, and any other method is a single point on those. This sort of step missed our check against measurements. Against 3 measured activation energies of hydrides' and HCl's sticking on Si(001) and Ge(001), with zero-point terms added and the lowest of our mechanisms for each, r²SCAN+rVV10 was off by 0.33 eV on average (98% of their mean size), and too low in each. On the same structures the error was 0.26 eV (77%) in HSE06-D3(BJ), 0.21 eV (62%) in rev-vdW-DF2, 0.19 eV (57%) in RPBE. An apparent activation energy of sticking is only a rough measure of the saddle's energy from the gas. RPBE has no dispersion term, so can put a state that dispersion binds, as it does a large adsorbed molecule, far too high. The methods' agreement is therefore also counted without it."], "members": [{"member": "at neighbouring atoms of two dimers in one row (bare Ge and bare Ge)", "r²SCAN+rVV10": -0.4, "HSE06-D3(BJ)": -0.45, "rev-vdW-DF2": -0.17, "RPBE": 0.28}, {"member": "at neighbouring atoms of two dimers in one row (bare Ge and bare Sn)", "note": "Its own record lists a doubt. Its reaction energy is for the product in which AsH₂ goes to the Sn atom and H to the Ge atom, and its other values are for a path on which AsH₂ goes to the Ge atom and H to the Sn atom.", "r²SCAN+rVV10": -0.23, "HSE06-D3(BJ)": -0.26, "rev-vdW-DF2": -0.01, "RPBE": 0.45}], "agreement": {"margin": 0.03, "all methods but RPBE": {"on_each_member's_sign": {"agree": 1, "disagree": 0, "too_close_to_tell": 1}, "on_each_pair's_order": {"agree": 1, "disagree": 0}}, "all methods": {"on_each_member's_sign": {"agree": 0, "disagree": 2}, "on_each_pair's_order": {"agree": 1, "disagree": 0}}, "HSE06-D3(BJ) against r²SCAN+rVV10": {"on_each_member's_sign": {"agree": 2, "disagree": 0}, "on_each_pair's_order": {"agree": 1, "disagree": 0}, "mean_difference": -0.04, "mean_absolute_difference_as_percent_of_the_mean_size": 12.7, "mean_absolute_difference_in_changes_between_members_as_percent_of_their_mean_size": 11.8}, "rev-vdW-DF2 against r²SCAN+rVV10": {"on_each_member's_sign": {"agree": 1, "disagree": 0, "too_close_to_tell": 1}, "on_each_pair's_order": {"agree": 1, "disagree": 0}, "mean_difference": 0.225, "mean_absolute_difference_as_percent_of_the_mean_size": 71.4, "mean_absolute_difference_in_changes_between_members_as_percent_of_their_mean_size": 5.9}, "RPBE against r²SCAN+rVV10": {"on_each_member's_sign": {"agree": 0, "disagree": 2}, "on_each_pair's_order": {"agree": 1, "disagree": 0}, "mean_difference": 0.68, "mean_absolute_difference_as_percent_of_the_mean_size": 215.9, "mean_absolute_difference_in_changes_between_members_as_percent_of_their_mean_size": 0.0}}}, {"quantity": "the adsorption energy, in eV", "methods_and_checks": ["Plane-wave PAW DFT on slabs in the DFT code, with no zero-point terms. A learned potential proposed the structures, r²SCAN+rVV10 converged them, and any other method is a single point on those. This sort of step missed our check against measurements. Against 3 measured activation energies of hydrides' and HCl's sticking on Si(001) and Ge(001), with zero-point terms added and the lowest of our mechanisms for each, r²SCAN+rVV10 was off by 0.33 eV on average (98% of their mean size), and too low in each. On the same structures the error was 0.26 eV (77%) in HSE06-D3(BJ), 0.21 eV (62%) in rev-vdW-DF2, 0.19 eV (57%) in RPBE. An apparent activation energy of sticking is only a rough measure of the saddle's energy from the gas. RPBE has no dispersion term, so can put a state that dispersion binds, as it does a large adsorbed molecule, far too high. The methods' agreement is therefore also counted without it."], "members": [{"member": "at neighbouring atoms of two dimers in one row (bare Ge and bare Ge)", "r²SCAN+rVV10": -0.82, "HSE06-D3(BJ)": -0.97, "rev-vdW-DF2": -0.62, "RPBE": -0.2}, {"member": "at neighbouring atoms of two dimers in one row (bare Ge and bare Sn)", "note": "Its own record lists a doubt. Its reaction energy is for the product in which AsH₂ goes to the Sn atom and H to the Ge atom, and its other values are for a path on which AsH₂ goes to the Ge atom and H to the Sn atom.", "r²SCAN+rVV10": -0.87, "HSE06-D3(BJ)": -1.02, "rev-vdW-DF2": -0.66, "RPBE": -0.22}], "agreement": {"margin": 0.03, "all methods but RPBE": {"on_each_member's_sign": {"agree": 2, "disagree": 0}, "on_each_pair's_order": {"agree": 1, "disagree": 0}}, "all methods": {"on_each_member's_sign": {"agree": 2, "disagree": 0}, "on_each_pair's_order": {"agree": 0, "disagree": 0, "too_close_to_tell": 1}}, "HSE06-D3(BJ) against r²SCAN+rVV10": {"on_each_member's_sign": {"agree": 2, "disagree": 0}, "on_each_pair's_order": {"agree": 1, "disagree": 0}, "mean_difference": -0.15, "mean_absolute_difference_as_percent_of_the_mean_size": 17.8, "mean_absolute_difference_in_changes_between_members_as_percent_of_their_mean_size": 0.0}, "rev-vdW-DF2 against r²SCAN+rVV10": {"on_each_member's_sign": {"agree": 2, "disagree": 0}, "on_each_pair's_order": {"agree": 1, "disagree": 0}, "mean_difference": 0.205, "mean_absolute_difference_as_percent_of_the_mean_size": 24.3, "mean_absolute_difference_in_changes_between_members_as_percent_of_their_mean_size": 20.0}, "RPBE against r²SCAN+rVV10": {"on_each_member's_sign": {"agree": 2, "disagree": 0}, "on_each_pair's_order": {"agree": 0, "disagree": 0, "too_close_to_tell": 1}, "mean_difference": 0.635, "mean_absolute_difference_as_percent_of_the_mean_size": 75.1, "mean_absolute_difference_in_changes_between_members_as_percent_of_their_mean_size": 60.0}}}, {"quantity": "the reaction energy, in eV", "methods_and_checks": ["Plane-wave PAW DFT on slabs in the DFT code, with no zero-point terms. A learned potential proposed the structures, r²SCAN+rVV10 converged them, and any other method is a single point on those. This sort of step missed our check against measurements. Against 3 measured activation energies of hydrides' and HCl's sticking on Si(001) and Ge(001), with zero-point terms added and the lowest of our mechanisms for each, r²SCAN+rVV10 was off by 0.33 eV on average (98% of their mean size), and too low in each. On the same structures the error was 0.26 eV (77%) in HSE06-D3(BJ), 0.21 eV (62%) in rev-vdW-DF2, 0.19 eV (57%) in RPBE. An apparent activation energy of sticking is only a rough measure of the saddle's energy from the gas. RPBE has no dispersion term, so can put a state that dispersion binds, as it does a large adsorbed molecule, far too high. The methods' agreement is therefore also counted without it."], "members": [{"member": "at neighbouring atoms of two dimers in one row (bare Ge and bare Ge)", "r²SCAN+rVV10": -1.54, "HSE06-D3(BJ)": -1.6, "rev-vdW-DF2": -1.2, "RPBE": -0.79}, {"member": "at neighbouring atoms of two dimers in one row (bare Ge and bare Sn)", "note": "Its own record lists a doubt. Its reaction energy is for the product in which AsH₂ goes to the Sn atom and H to the Ge atom, and its other values are for a path on which AsH₂ goes to the Ge atom and H to the Sn atom.", "r²SCAN+rVV10": -1.24, "HSE06-D3(BJ)": -1.26, "rev-vdW-DF2": -0.94, "RPBE": -0.57}], "agreement": {"margin": 0.03, "all methods but RPBE": {"on_each_member's_sign": {"agree": 2, "disagree": 0}, "on_each_pair's_order": {"agree": 1, "disagree": 0}}, "all methods": {"on_each_member's_sign": {"agree": 2, "disagree": 0}, "on_each_pair's_order": {"agree": 1, "disagree": 0}}, "HSE06-D3(BJ) against r²SCAN+rVV10": {"on_each_member's_sign": {"agree": 2, "disagree": 0}, "on_each_pair's_order": {"agree": 1, "disagree": 0}, "mean_difference": -0.04, "mean_absolute_difference_as_percent_of_the_mean_size": 2.9, "mean_absolute_difference_in_changes_between_members_as_percent_of_their_mean_size": 13.3}, "rev-vdW-DF2 against r²SCAN+rVV10": {"on_each_member's_sign": {"agree": 2, "disagree": 0}, "on_each_pair's_order": {"agree": 1, "disagree": 0}, "mean_difference": 0.32, "mean_absolute_difference_as_percent_of_the_mean_size": 23.0, "mean_absolute_difference_in_changes_between_members_as_percent_of_their_mean_size": 13.3}, "RPBE against r²SCAN+rVV10": {"on_each_member's_sign": {"agree": 2, "disagree": 0}, "on_each_pair's_order": {"agree": 1, "disagree": 0}, "mean_difference": 0.71, "mean_absolute_difference_as_percent_of_the_mean_size": 51.1, "mean_absolute_difference_in_changes_between_members_as_percent_of_their_mean_size": 26.7}}}]}